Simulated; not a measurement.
{"material": "ZrO2 with Al on 6.25% of the cation sites and compensating vacancies on 1.56% of the O sites, as a (111) film at -2% biaxial strain", "series": ["Fluorite oxides with 2 Al on cation sites and 1 anion vacancy, in a cell of 32 formula units, as a (111) film at -2% strain: the host changes", "ZrO2 with 2 Al on cation sites and 1 anion vacancy, in a cell of 32 formula units, as a (111) film: the strain changes", "ZrO2 with 2 X on cation sites and 1 anion vacancy, in a cell of 32 formula units, as a (111) film at -2% strain: the element X changes", "ZrO2 with 2n Al on cation sites and n anion vacancies, in a cell of 32 formula units, as a (111) film at -2% strain: the number n changes"], "method": "Plane-wave PAW DFT in our DFT code, with static nuclei, in a neutral periodic cell of 32 formula units, Zr30Al2O63. Structures were searched with the learned potential PET-MAD, which also proposed the steps, and relaxed on r²SCAN+rVV10's forces at the k-point (¼, ¼, ¼). Values in r²SCAN, PBEsol and LDA are each relaxed again in that functional, on its own lattice, and HSE06's are single points on the r²SCAN+rVV10 structures. Energies, gaps and charges are taken on four k-points that include Γ, after a search for lower electronic states, which also tries spin in the main method, and in the others if the gap is narrow. A gap is between the last filled and the first empty level there, a defect's included. The smooth cutoff is centred at 570 eV, or 510 eV in HSE06. The film is a bulk cell with no surfaces, whose plane is held at this strain from the same composition's stress-free polar phase (positive is tensile). It can stretch and shear out of that plane. The polar phase's long axis is a, its polar and spacer layers alternate along b, and its polar axis is c. Space groups are those of the pure oxides. Each phase was tested for a plateau by relaxing its atoms further, towards 0.001 eV/Å, and then its cell if they moved, and any fall of over 0.5 meV per formula unit was kept. The cations are in one fixed quasi-random arrangement. Coordinations are Hoppe's effective ones, with their weighted bond lengths. PET-MAD tried each compensating vacancy or guest anion on each site in turn, separately in each stress-free phase. The search for the tetragonal phase leans against forms in which Hf and Zr lose their eighth bond, and of two searches for a sevenfold phase, one that keeps it whole is preferred to one that half collapses. Each rival phase is clamped to the same plane, in the lowest of the orientations that fit it best. The polar phase has the film's named orientation, and is listed again in its own lowest one, which is the fair match for its rivals. Lattices are in the first one's axes. The orientations that are tried follow the pure phase's shape and symmetry, so with dopants or vacancies an untried one can lie lower. The other methods keep the main one's orientations, which needn't be their lowest, as the functionals differ in how far they favour a denser one. A phase that wasn't found may last in an orientation that fits less well. Two cells' levels are lined up by the mean electrostatic potential at their O atoms. There is no vibrational, surface or interface energy.", "known_errors": ["The checks against measurements give mean differences, for r²SCAN+rVV10 unless another method is named. Our marks were set beforehand. A value's is in brackets, and changes between compositions or stresses have to be within 50% of their size, with 80% going the right way.", "The polar phase's lattice constants, against measured ones of HfO2 with Ce, Y or Zr and of ZrO2: 0.6% off on 16 values (mark 1%). This met our marks.", "The HSE06 gap, against a film of Hf0.5Zr0.5O2: 6% too high on 1 value (mark 10%). This met our marks.", "The tetragonal phase's energy over the monoclinic's at 0 K, against the heats of that change in hot HfO2 and ZrO2: 28% too high on 2 values (mark 30%); the change is 98% off. This missed our marks.", "Whether the dopants with which one lab found a high remanent polarisation (Y, La, Sr, Ba, Nd, Sm and Er) favour polar over monoclinic HfO2, at 6.25%, more than those with a low one (Al, Ga, In, Mg, Co and Ni): 42 of 42 pairs go the right way. This met our marks. The order within either group wasn't tested.", "Which way HfO2's phases move with more Y, Sr, Ba, Mg or Ce, against experiment: 5 of 6 go the right way. This met our marks. The wrong one is Mg's.", "Other dopants weren't checked, nor the effects of vacancies or strain.", "VASP's r²SCAN+rVV10 differs by 6% on 23 energies (of 36 meV per formula unit on average).", "In undoped crystals, on 33 energies (of 47 meV per formula unit on average), the differences from the RPA are 6% for r²SCAN+rVV10, 33% for r²SCAN, 13% for PBEsol, 35% for LDA and 50% for HSE06.", "A doped cell's stress-free phases are searched twice, the second time harder. So a lower form may remain.", "Another quasi-random arrangement of the dopants changed 84 energies between phases by 24% on average, and 28 meV per formula unit at most."], "energy_over_the_antipolar_phase_meV_per_formula_unit": {"tetragonal (P4₂/nmc)": {"r²SCAN+rVV10": -23.4, "r²SCAN": -25.5, "PBEsol": -22.4, "LDA": -33.0, "HSE06": -25.9, "methods_agree_on_the_sign": "yes"}}, "lowest_of_these": {"r²SCAN+rVV10": "tetragonal", "r²SCAN": "tetragonal", "PBEsol": "tetragonal", "LDA": "tetragonal", "HSE06": "tetragonal"}, "phases": {"polar orthorhombic (Pca2₁)": {"search": "PET-MAD relaxed 1 start, of which 0 kept this phase, and r²SCAN+rVV10 refined 1.", "not_found": "In r²SCAN+rVV10 it relaxed to a structure nearer to the tetragonal phase. It ended 0.19 Å rms from the pure tetragonal phase, with 0 atoms over 0.7 Å from its sites, and 8% of the way to the polar phase. That end lies at -23.4 meV per formula unit from the antipolar phase."}, "monoclinic (P2₁/c)": {"search": "PET-MAD relaxed 18 starts, of which 13 kept this phase, and r²SCAN+rVV10 refined 1.", "not_found": "In r²SCAN+rVV10 it relaxed to a structure nearer to the tetragonal phase. It ended 0.30 Å rms from the pure tetragonal phase, with 0 atoms over 0.7 Å from its sites, and 25% of the way to the monoclinic phase. That end lies at -10.7 meV per formula unit from the antipolar phase."}, "antipolar orthorhombic (Pbca)": {"search": "PET-MAD relaxed 20 starts, of which 20 kept this phase, and r²SCAN+rVV10 refined 2.", "r²SCAN+rVV10": {"a_b_c_A": [5.191, 5.01, 5.052], "angles_deg": [88.3, 88.6, 88.8], "volume_per_cation_site_A3": 32.82, "by_element": {"Al": {"coordination": 4.9, "bond_A": 1.895, "bader_charge_e": 2.59}, "Zr": {"coordination": 6.7, "bond_A": 2.135, "bader_charge_e": 2.68}, "O": {"coordination": 3.3, "bond_A": 2.115, "bader_charge_e": -1.36}}, "mean_stress_in_the_plane_GPa": -5.4}, "r²SCAN": {"a_b_c_A": [5.202, 5.024, 5.067], "angles_deg": [88.2, 88.7, 88.9]}, "PBEsol": {"a_b_c_A": [5.18, 4.999, 5.042], "angles_deg": [88.3, 88.6, 88.8]}, "LDA": {"a_b_c_A": [5.139, 4.962, 5.002], "angles_deg": [88.3, 88.5, 88.7]}, "gap_eV": {"r²SCAN+rVV10": 4.22, "r²SCAN": 4.2, "PBEsol": 3.71, "LDA": 3.73, "HSE06": 5.33}, "lowest_sites_found": [{"what": "anion vacancy", "bonded_sites": ["Al", "Zr", "Zr"], "nearest_dopant_A": 2.2}]}, "tetragonal (P4₂/nmc)": {"search": "PET-MAD relaxed 19 starts, of which 17 kept this phase, and r²SCAN+rVV10 refined 2.", "r²SCAN+rVV10": {"a_b_c_A": [5.211, 5.053, 5.061], "angles_deg": [87.7, 88.3, 88.1], "volume_per_cation_site_A3": 33.26, "by_element": {"Al": {"coordination": 4.0, "bond_A": 1.818, "bader_charge_e": 2.59}, "Zr": {"coordination": 6.5, "bond_A": 2.141, "bader_charge_e": 2.69}, "O": {"coordination": 3.1, "bond_A": 2.115, "bader_charge_e": -1.36}}, "mean_stress_in_the_plane_GPa": -1.4, "rms_shift_from_the_pure_phase_A": 0.19, "share_of_Hf_and_Zr_with_eight_bonds_of_those_that_vacancies_allow": 0.8}, "r²SCAN": {"a_b_c_A": [5.252, 5.088, 5.093], "angles_deg": [87.2, 87.9, 87.6]}, "PBEsol": {"a_b_c_A": [5.192, 5.046, 5.054], "angles_deg": [87.6, 88.3, 88.1]}, "LDA": {"a_b_c_A": [5.123, 5.004, 5.012], "angles_deg": [87.8, 88.6, 88.4]}, "gap_eV": {"r²SCAN+rVV10": 4.31, "r²SCAN": 4.25, "PBEsol": 3.87, "LDA": 3.91, "HSE06": 5.43}, "lowest_sites_found": [{"what": "anion vacancy", "bonded_sites": ["Al", "Zr", "Zr", "Zr"], "nearest_dopant_A": 2.4}]}, "best-oriented polar": {"search": "PET-MAD relaxed 6 starts, of which 0 kept this phase, and r²SCAN+rVV10 refined 1.", "not_found": "In r²SCAN+rVV10 it relaxed to a structure nearer to the tetragonal phase. It ended 0.19 Å rms from the pure tetragonal phase, with 0 atoms over 0.7 Å from its sites, and 8% of the way to the polar phase. That end lies at -23.4 meV per formula unit from the antipolar phase."}, "non-polar orthorhombic (Pbcn)": {"not_found": "It wasn't found without stress, so it wasn't tried as a film."}}, "r²SCAN+rVV10_structure_of_the_polar_start's_end": {"cell_A": [[10.418, 0.218, 0.183], [0.115, 10.104, 0.183], [0.115, 0.218, 10.119]], "fractional_positions": {"Al": "0.9890 0.9843 0.0019; 0.2649 0.5085 0.2764", "Zr": "0.0050 0.9962 0.5043; 0.9945 0.2307 0.2394; 0.9988 0.2320 0.7578; 0.9954 0.4873 0.0023; 0.9987 0.4921 0.4989; 0.9993 0.7435 0.2537; 0.9880 0.7389 0.7553; 0.2599 0.0181 0.2750; 0.2545 0.0139 0.7588; 0.2604 0.2696 0.0366; 0.2501 0.2714 0.5123; 0.2504 0.5002 0.7710; 0.2518 0.7392 0.0345; 0.2461 0.7461 0.5112; 0.4795 0.9942 0.0093; 0.4966 0.9953 0.5154; 0.5100 0.2527 0.2710; 0.4989 0.2495 0.7688; 0.5026 0.5034 0.0142; 0.5038 0.4998 0.5133; 0.5016 0.7524 0.2639; 0.4899 0.7465 0.7596; 0.7521 0.9938 0.2635; 0.7477 0.9959 0.7664; 0.7485 0.2435 0.0084; 0.7553 0.2426 0.5123; 0.7572 0.4958 0.2587; 0.7502 0.4952 0.7580; 0.7503 0.7525 0.0111; 0.7534 0.7470 0.5124", "O": "0.1568 0.1283 0.1424; 0.1042 0.1420 0.3912; 0.1525 0.1363 0.6378; 0.0862 0.0708 0.8775; 0.0978 0.3700 0.1310; 0.1671 0.4114 0.3890; 0.0982 0.3764 0.6350; 0.1490 0.3653 0.8866; 0.1666 0.6251 0.1797; 0.0847 0.6585 0.4223; 0.1489 0.6333 0.6594; 0.1002 0.6424 0.9099; 0.0880 0.8616 0.0911; 0.1517 0.8889 0.3848; 0.0981 0.8834 0.6558; 0.4077 0.1381 0.1431; 0.3556 0.1286 0.3988; 0.4027 0.1197 0.6516; 0.3396 0.1291 0.8972; 0.3476 0.3979 0.1610; 0.4125 0.3667 0.4084; 0.3501 0.3725 0.6529; 0.4017 0.3732 0.9053; 0.4117 0.6471 0.1256; 0.3467 0.6202 0.3806; 0.3964 0.6261 0.6342; 0.3478 0.6216 0.8893; 0.3407 0.8861 0.1427; 0.4003 0.8738 0.3924; 0.3457 0.8750 0.6373; 0.3718 0.8727 0.8901; 0.6600 0.1384 0.1556; 0.6058 0.1238 0.4008; 0.6503 0.1286 0.6484; 0.5938 0.1261 0.9037; 0.6022 0.3831 0.1432; 0.6576 0.3731 0.3891; 0.6014 0.3767 0.6436; 0.6478 0.3759 0.8899; 0.6552 0.6284 0.1374; 0.6018 0.6230 0.3858; 0.6456 0.6251 0.6356; 0.5991 0.6268 0.8844; 0.5945 0.8880 0.1417; 0.6473 0.8722 0.3913; 0.5985 0.8754 0.6439; 0.6356 0.8760 0.8918; 0.9085 0.0986 0.1146; 0.8553 0.1228 0.3747; 0.9022 0.1189 0.6269; 0.8398 0.1348 0.8671; 0.8508 0.3612 0.1297; 0.9107 0.3709 0.3742; 0.8495 0.3690 0.6297; 0.9010 0.3741 0.8768; 0.9099 0.6095 0.1374; 0.8488 0.6222 0.3818; 0.8968 0.6166 0.6354; 0.8475 0.6240 0.8832; 0.8400 0.8509 0.1532; 0.9023 0.8737 0.3913; 0.8471 0.8652 0.6437; 0.8999 0.8780 0.8964"}}, "notes_on_the_results": {"doubts": ["Of the Hf and Zr that could have eight bonds in the tetragonal cell, fewer keep them in r²SCAN (53%) than in r²SCAN+rVV10 (80%). So that cell has distorted there, and part of the difference between the functionals is one of structure."]}, "run_times": ["one phase's search with PET-MAD, and its r²SCAN+rVV10 relaxations in our DFT code, 10 runs (95 atoms): 533 to 2,902 s each on 4 vCPUs (AMD EPYC).", "tighter r²SCAN+rVV10 relaxations of the phases in our DFT code, 3 runs (95 atoms): 55 to 79 s each on 8 vCPUs (AMD EPYC, Intel Xeon).", "one phase's r²SCAN+rVV10 relaxations in our DFT code as a clamped film, with starts and steps from PET-MAD, 5 runs (95 atoms): 201 to 1,468 s each on 8 vCPUs (AMD EPYC, Intel Xeon).", "r²SCAN+rVV10 single points in our DFT code, with a search for lower electronic states and Bader charges (95 atoms): 1,485 s on 8 vCPUs (Intel Xeon).", "the phases, bands and saddle relaxed again in r²SCAN, in our DFT code, with steps from PET-MAD (95 atoms): 243 s on 8 vCPUs (AMD EPYC).", "tighter r²SCAN relaxations of the phases in our DFT code (95 atoms): 97 s on 8 vCPUs (Intel Xeon).", "r²SCAN single points in our DFT code, with a search for lower electronic states (95 atoms): 133 s on 8 vCPUs (Intel Xeon).", "the phases, bands and saddle relaxed again in PBEsol, in our DFT code, with steps from PET-MAD (95 atoms): 121 s on 8 vCPUs (Intel Xeon).", "tighter PBEsol relaxations of the phases in our DFT code (95 atoms): 121 s on 8 vCPUs (Intel Xeon).", "PBEsol single points in our DFT code, with a search for lower electronic states (95 atoms): 48 s on 8 vCPUs (AMD EPYC 9755).", "the phases, bands and saddle relaxed again in LDA, in our DFT code, with steps from PET-MAD (95 atoms): 119 s on 8 vCPUs (Intel Xeon).", "tighter LDA relaxations of the phases in our DFT code (95 atoms): 209 s on 8 vCPUs (Intel Xeon).", "LDA single points in our DFT code, with a search for lower electronic states (95 atoms): 38 s on 8 vCPUs (Intel Xeon).", "HSE06 single points in our DFT code, with a search for lower electronic states (95 atoms): 303 s on 16 vCPUs (AMD EPYC)."]}